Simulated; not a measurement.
{"formula": "CaMnTi2O6", "space_group": "P4_2mc", "property": "relaxed structure and formation energy", "method": {"name": "r²SCAN+U (U = 1.7 eV on Mn and 1.4 eV on Ti)", "program": "dft", "known_error": "On oxides and halides with a U in our tests, it missed measured formation enthalpies by 0.03 eV per atom and volumes by 1% on average. Its competing phases and elements may have used any of our builds. Put on one zero, their energies agreed within 0.13 meV per atom in nine of ten, but about one magnetic run in fifty ended in another state."}, "notes": ["A learned potential took the relaxation's first steps, and DFT finished it. No distortion of lower symmetry was looked for, except any that an order of spins or orbitals brings, so the crystal may be unstable against one.", "The hull is built from a list of measured and predicted phases of these elements, in the same method. Most of those were relaxed by a learned potential and then loosely by DFT, which in a few left the potential's cell as it was.", "The energies of the metals with a U, and of O₂, F₂ and Cl₂, each have a shift that is fitted to measured formation enthalpies.", "A label such as Ca1 counts that element's sites, in the structure's order.", "The measured crystal that matches it was made under high pressure, and may be only metastable at normal pressure.", "The formation energy is relative to fcc Ca, Mn's fitted energy, Ti's fitted energy and O₂'s fitted energy.", "Our list of phases has no other structure of this formula, so none was compared.", "In our tests on oxides of divalent Mn or Ni, the gap in r²SCAN with a U was mostly too narrow, by up to 1.8 eV.", "r²SCAN+U can choose the wrong magnetic order, or give one to a crystal that really has none."], "structure": {"cell": {"a": 7.526, "c": 7.628}, "sites": [["Ca", "2a", 0, 0, 0], ["Ca", "2b", 0.5, 0.5, 0.0525], ["Mn", "2c", 0, 0.5, 0.0225], ["Mn", "2c", 0, 0.5, 0.5809], ["Ti", "8f", 0.245, 0.2574, 0.285], ["O", "4d", 0.1943, 0, 0.7371], ["O", "4d", 0.2977, 0, 0.3314], ["O", "4e", 0.2093, 0.5, 0.2023], ["O", "4e", 0.3052, 0.5, 0.8063], ["O", "8f", 0.1975, 0.3026, 0.5208]], "relaxed_in": "r²SCAN+U (U = 1.7 eV on Mn and 1.4 eV on Ti)", "before_relaxation": {"source": "a measured one from the Crystallography Open Database", "space_group": "P4_2mc", "cell": {"a": 7.538, "c": 7.6}, "sites": [["Ca", "2a", 0, 0, 0], ["Ca", "2b", 0.5, 0.5, 0.0496], ["Mn", "2c", 0, 0.5, 0.0208], ["Mn", "2c", 0, 0.5, 0.574], ["Ti", "8f", 0.2452, 0.2565, 0.2821], ["O", "4d", 0.1976, 0, 0.7318], ["O", "4d", 0.2952, 0, 0.3246], ["O", "4e", 0.2111, 0.5, 0.204], ["O", "4e", 0.3025, 0.5, 0.8015], ["O", "8f", 0.2005, 0.2992, 0.5158]]}}, "values": {"formation_energy_eV_per_atom": -3.134, "energy_above_hull_meV_per_atom": 14, "band_gap_eV": 1.73, "gap_is_direct": false, "least_direct_gap_eV": 1.99, "density_g_per_cm3": 4.41, "volume_Å3_per_atom": 10.8, "magnetic_order": "antiferromagnetic", "kind_of_order_is_decided_in_this_method": true, "net_moment_μB_per_formula_unit": 0.0, "dimensions_of_bonding": 3, "is_polar": true, "nearest_neighbours_Å": {"Ti–O": 1.87, "Mn–O": 2.09, "Ca–O": 2.33}, "neighbours": {"Ca1 and Ca2": "10 O at 2.33 to 2.73 Å", "Mn1": "8 O (4 at 2.09 to 2.11 and 4 at 2.82 to 2.83 Å) [MnO₄ tetrahedron, angles 93 to 117°; 4 more O at 3.22 Å]", "Mn2": "6 O (4 at 2.15 and 2 at 2.44 Å) [MnO₆ trigonal prism; 2 more O at 2.87 Å]", "Ti": "6 O at 1.87 to 2.11 Å [TiO₆ octahedron, uneven bonds, angles 85 to 97°]", "O1": "2 Ti at 1.94 Å (144° apart), 2 Ca at 2.33 and 2.48 Å and 1 Mn at 2.82 Å", "O2": "2 Ti at 2.01 Å, 2 Mn at 2.11 and 2.44 Å and 1 Ca at 2.58 Å", "O3": "2 Ti at 1.95 Å, 1 Mn at 2.09 Å and 1 Ca at 2.47 Å", "O4": "2 Ti at 1.96 Å (157° apart), 2 Ca at 2.38 and 2.43 Å and 2 Mn at 2.83 and 2.87 Å", "O5": "2 Ti at 1.87 and 2.11 Å, 1 Mn at 2.15 Å and 2 Ca at 2.72 and 2.73 Å"}, "shortest_distances_of_other_pairs_Å": {"Ca–Ti": 3.14, "Mn–Ti": 3.14, "Mn–Mn": 3.37, "Ti–Ti": 3.65, "Ca–Mn": 3.77, "Ca–Ca": 3.81}, "lowest_mixture_of_other_formulas": [{"formula": "CaTiO3", "space_group": "Pnma", "share_of_atoms": 0.5, "formation_energy_eV_per_atom": -3.455, "structure_is_from": "the Materials Project"}, {"formula": "MnTiO3", "space_group": "R-3", "share_of_atoms": 0.5, "formation_energy_eV_per_atom": -2.84, "structure_is_from": "the Materials Project"}], "energy_above_that_mixture_meV_per_atom": 14}, "measured": ["Measured at an unlisted temperature: a = 7.538 Å and c = 7.600 Å (Aimi et al., Chemistry of Materials, 2014; COD 4001940). That crystal was made under high pressure. The relaxed volume is 0.1% larger. In the measured cell, the relaxed fractional coordinates put every atom within 0.05 Å of its measured place."], "notes_on_the_results": {"notes": ["Through its 10 O, Ca1 shares faces with 4 Ti, edges with 2 Ca, 4 Mn and 4 Ti, and corners with 4 Ca and 4 Mn. Through its 10 O, Ca2 shares faces with 4 Ti, edges with 2 Ca, 4 Mn and 4 Ti, and corners with 4 Ca and 2 Mn. Through its 8 O, Mn1 shares edges with 4 Ca, 1 Mn and 8 Ti, and corners with 4 Ca. Through its 6 O, Mn2 shares edges with 4 Ca, 1 Mn and 4 Ti, and corners with 2 Ca and 4 Ti. Through its 6 O, Ti shares faces with 2 Ca, edges with 2 Ca and 3 Mn, and corners with 1 Mn and 6 Ti (Ti–O–Ti 139 to 157°).", "The relaxed crystal is itself among the listed phases, one from the Materials Project, and the Materials Project or the COD lists a sample in its space group.", "Occupations of the d shells' natural orbitals, out of 1 for each spin, with U = 1.7 eV on Mn and 1.4 eV on Ti: Mn1, majority 0.99 × 4, 0.98 and minority 0.08 × 2, 0.06, 0.04, 0.03; Mn2, majority 1.00 × 2, 0.99 × 2, 0.97 and minority 0.10, 0.05, 0.04, 0.03 × 2; Ti, majority 0.29 × 2, 0.19, 0.18, 0.17 and minority 0.29, 0.28, 0.19, 0.17, 0.16.", "The band gap is indirect, from A to Γ. The least direct gap lies at Γ."]}, "run_times": {"relaxation_and_ground_state": ["The learned potential PET-OMat, first guess at the structure, which DFT may not use (40 atoms): 11 s on 4 vCPUs (AMD EPYC).", "r²SCAN+U single point, 4 runs (40 atoms, spin-polarised): from 33 s (3×3×3 k-mesh, light settings) to 51 s (3×3×3 k-mesh) on 4 vCPUs (AMD EPYC), summing to 2.8 min.", "r²SCAN+U single point, 11 runs (spin-polarised): from 14 s (40 atoms, 3×3×3 k-mesh, light settings) to 62 s (40 atoms, 5×5×5 k-mesh) on 16 vCPUs (AMD EPYC), summing to 6.3 min.", "r²SCAN+U relaxation (40 atoms, 3×3×3 k-mesh, spin-polarised, 6 steps): 32 s on 16 vCPUs (AMD EPYC).", "r²SCAN+U single point with band energies, 2 runs (40 atoms, 5×5×5 k-mesh, spin-polarised): 60 s (bands at 8 k-points) and 1.7 min (bands at 36 k-points) on 16 vCPUs (AMD EPYC).", "Together these used 2.7 vCPU-hours."]}}